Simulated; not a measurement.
{"formula": "Ce3Au2Sb3", "space_group": "P6_3/mmc", "property": "orbital make-up of the electronic states", "method": {"name": "r²SCAN+rVV10, with Löwdin's projections of the states", "program": "our DFT code", "known_error": "In our tests on 61 crystals, our DFT code and VASP agreed within 0.05 eV on a centre and 1 point on a share nine times in ten, but another choice of orbitals often changes a share by 10 to 60% of itself, and typically moves a centre by 0.1 eV, or by 0.3 for an early metal's d and 0.7 for a metal's p."}, "notes": ["Our DFT code projects the states on free atoms' orbitals, made orthogonal by Löwdin's method, and our own script averages over energy, so counts and shares are approximate.", "A shell's centre is the mean energy of the middle 80% of its filled states, over all its element's atoms, and its marks are the means around their 10% and 90% points. Its count includes its share of the bonds, so a formally empty shell has one too.", "Energies are from the Fermi level, and states are counted down to −12 eV, or −17 for Ce 5d, Sb 5s and Sb 5p. A shell may have gaps between its marks, so its centre is a mean and needn't be a level. Weight in a distant band can pull a mark far out, and the centre too.", "Densities of states are of both spins, and are converged to about 5%, except beside narrow peaks and in dips. Those at the Fermi level are averaged over about 0.1 eV, so beside a steep edge they take in its tail.", "The rest of the states lies in shells that aren't named, such as most elements' outer s, or in no orbital, as between the atoms. Most metals' empty p shells aren't projected on, so their neighbours' counts and shares take in part of that weight.", "The d shell of Ce is wide enough to take in part of the neighbours' states, so its weight in the filled states and at the Fermi level can be too high.", "These states are calculated without spin–orbit coupling, which would split Au 5d, Ce 4f and Sb 5p.", "The remaining notes are on the crystal's structure and ground state.", "r²SCAN leaves the 4f electron of trivalent Ce at the Fermi level, which can make an insulator a metal. A partly filled 4f shell has several states in r²SCAN, and a calculation can end in one that is up to 0.1 eV per atom above the lowest.", "r²SCAN+rVV10 can give a metal moments that are too large, or that the real one lacks, and can choose the wrong order."], "caution": "Some of these results are doubtful; see the notes after them.", "values": {"filled_shells": {"Ce 5d": {"electrons_per_atom": 2.1, "centre_eV": -2.75, "lower_mark_eV": null, "upper_mark_eV": -0.8}, "Ce 4f": {"electrons_per_atom": 1.2, "centre_eV": -0.42, "lower_mark_eV": -1.6, "upper_mark_eV": 0.0}, "Au 5d": {"electrons_per_atom": 9.6, "centre_eV": -5.18, "lower_mark_eV": -5.9, "upper_mark_eV": -3.6}, "Sb 5s": {"electrons_per_atom": 1.5, "centre_eV": -9.66, "lower_mark_eV": -10.4, "upper_mark_eV": -6.5}, "Sb 5p": {"electrons_per_atom": 3.7, "centre_eV": -2.64, "lower_mark_eV": -5.7, "upper_mark_eV": -1.3}}, "states_at_the_fermi_level_per_eV_per_atom": 0.29, "mean_states_per_eV_per_atom_in_ranges_from_the_fermi_level": {"−1.5 to 0 eV": 0.57, "−0.3 to 0 eV": 0.49, "0 to 0.3 eV": 0.21, "0 to 1.5 eV": 2.13}, "shares_at_the_fermi_level_percent": {"Ce 4f": 86, "Ce 5d": 8, "Sb 5p": 2, "Au 5d": 1, "the rest": 2}, "states_at_the_fermi_level_per_eV_per_atom_of_its_element": {"Ce 5d": 0.061, "Ce 4f": 0.66, "Au 5d": 0.012, "Sb 5s": 0.003, "Sb 5p": 0.017}}, "structure": {"cell": {"a": 4.618, "c": 24.166}, "sites": [["Ce", "2c", "1/3", "2/3", 0.25], ["Ce", "4f", "1/3", "2/3", 0.0759], ["Au", "4e", 0, 0, 0.1884], ["Sb", "2a", 0, 0, 0], ["Sb", "4f", "1/3", "2/3", 0.6535]], "relaxed_in": "r²SCAN+rVV10", "starting_structure": "a calculated one from the Materials Project"}, "ground_state": {"method": "r²SCAN+rVV10", "program": "our DFT code", "energy_above_hull_meV_per_atom": 6, "magnetic_order": "antiferromagnetic", "kind_of_order_is_decided_in_this_method": false}, "notes_on_the_results": {"notes": ["Part of Ce 5d lies far down, among the s bands, which pull its lower mark down to −7.7 eV, so that isn't given as a value.", "Averaged over about 0.1 eV, the curve that gives the ranges' means has 0.660 at its own Fermi level, so the figures at the Fermi level depend much on how the states are smeared and sampled.", "Within 1.5 eV of the Fermi level the density of states, per eV and atom and averaged over about 0.1 eV, is highest (5.54) at the upper end of that range. Within 1.5 eV of the Fermi level it is lowest (0.18) at −0.20 eV.", "The remaining notes are on the crystal's structure and ground state.", "The magnetic order is undecided, since the lowest states are too close to rank with confidence.", "An earlier run with moments ended about 43 meV per atom below the ground state that is given, in a state of the electrons that the final runs didn't find again. So the crystal's energy is probably too high by about that, and the differences between its magnetic orders are in doubt.", "The ground state leaves out spin–orbit coupling, which would change its few states at the Fermi level.", "A further run with spin–orbit coupling ended with markedly other moments than the ground state's, which may or may not be the coupling's doing."]}, "run_times": {"this_property": ["Our DFT code, r²SCAN+rVV10 single point with density of states (32 atoms, 120 k-points, 378-point k-mesh for the density of states, spin-polarised): 11 min on 16 vCPUs (AMD EPYC)."]}}